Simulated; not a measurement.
{"material": "amorphous Sn₅₅Si₂₈In₁₇ oxide", "nominal_atomic_percent": {"In": 5.83, "O": 65.69, "Si": 9.61, "Sn": 18.87}, "how_its_cells_were_made": "The learned potential PET-MAD-S 1.6 cooled 6 melts of about 101 atoms (starting temperature 3200 to 3900 K) at 71 to 87 K/ps, with its pressure corrected to DFT's, to 45% of their starting temperature, and then to 300 K in a few ps. VASP, in r²SCAN+rVV10 without spin, then relaxed each glass's atoms and volume at 0 K. Springs kept the hot anions from pairing. So fast a quench leaves more disorder than a real glass has, and the composition may really crystallise or unmix.", "cell": "Number 2 of 6. One cell's values scatter about the glass's.", "atoms_in_the_cell": {"In": 6, "O": 65, "Si": 9, "Sn": 19}, "structure": {"method": "A learned potential's quench, last relaxed in r²SCAN+rVV10 by our DFT code.", "cubic_cell_side_angstrom": 10.677, "positions_angstrom": {"In": [[2.56, 8.64, 3.77], [6.89, 3.04, 6.01], [1.69, 1.57, 2.81], [1.76, 6.76, 6.75], [7.53, 6.88, 5.71], [5.85, 5.04, 8.42]], "O": [[6.2, 3.45, 10.05], [0.75, 1.72, 4.75], [0.1, 10.47, 6.62], [1.16, 7.98, 5.21], [9.26, 2.92, 9.3], [1.85, 5.65, 8.66], [8.11, 1.73, 0.41], [5.7, 1.07, 6.74], [7.75, 8.77, 3.94], [3.48, 3.59, 8.99], [10.35, 10.08, 3.93], [7.38, 3.56, 7.98], [6.11, 9.59, 8.51], [9.84, 10.07, 1.25], [4.52, 8.88, 2.75], [3.83, 1.27, 3.11], [1.7, 0.67, 8.7], [6.69, 9.68, 1.19], [0.8, 8.01, 8.25], [0.99, 5.13, 1.55], [4.64, 6.84, 9.22], [3.25, 0.82, 0.58], [9.61, 3.8, 3.48], [4.55, 4.72, 3.33], [3.82, 7.24, 6.33], [7.59, 5.71, 9.84], [2.9, 6.63, 0.52], [6.05, 6.67, 4.21], [4.54, 0.9, 9.09], [5.48, 6.74, 1.11], [1.32, 8.96, 0.1], [0.5, 8.0, 2.47], [2.65, 5.01, 5.91], [5.63, 2.54, 4.51], [8.59, 8.0, 8.96], [1.78, 10.2, 2.33], [7.04, 3.84, 2.19], [3.12, 10.1, 5.23], [9.38, 10.5, 9.14], [3.81, 3.65, 1.2], [10.64, 4.59, 5.73], [2.17, 3.54, 3.52], [8.03, 7.1, 1.87], [0.19, 2.41, 1.56], [6.08, 8.82, 5.91], [8.36, 1.32, 3.56], [5.64, 1.62, 1.22], [9.34, 6.38, 4.12], [8.97, 2.36, 6.24], [3.32, 9.35, 7.94], [5.95, 10.64, 4.08], [9.23, 8.04, 6.17], [3.0, 1.87, 6.16], [9.47, 5.67, 7.92], [8.05, 4.78, 5.51], [1.07, 3.66, 10.15], [4.17, 8.96, 0.08], [10.09, 6.39, 10.39], [3.04, 6.63, 3.62], [9.29, 4.2, 0.9], [1.06, 3.34, 7.6], [7.12, 1.16, 8.97], [8.08, 10.52, 5.93], [5.34, 4.53, 6.42], [6.53, 6.76, 7.49]], "Si": [[9.43, 4.85, 4.63], [4.36, 7.31, 0.08], [0.56, 9.36, 1.58], [1.92, 4.01, 8.83], [0.24, 3.9, 0.83], [6.99, 9.79, 5.0], [7.65, 2.63, 9.48], [8.93, 6.46, 9.22], [5.87, 0.46, 8.23]], "Sn": [[4.49, 0.95, 5.06], [10.06, 8.2, 4.26], [1.66, 3.37, 5.49], [9.62, 0.83, 5.08], [4.8, 10.55, 1.72], [6.38, 7.93, 2.62], [9.62, 3.74, 7.53], [4.38, 2.44, 10.37], [8.27, 10.39, 0.06], [9.75, 9.13, 7.78], [2.85, 10.18, 9.75], [8.78, 2.56, 2.16], [5.2, 3.01, 2.65], [1.21, 7.04, 10.04], [7.63, 5.4, 1.11], [2.8, 5.13, 2.33], [4.41, 5.74, 5.08], [2.06, 0.1, 6.84], [5.09, 8.18, 7.57]]}}, "density": {"method": "The volume that VASP's r²SCAN+rVV10 gave after the learned potential's quench.", "known_error": "It was 4% from the measured density (root mean square) in 45 oxide glasses and dense films.", "g_per_cm3": 5.78}, "thermal_conductivity": {"method": "Calculated by the harmonic theory of Allen and Feldman, in r²SCAN+rVV10 without spin, by our plane-wave PAW DFT code. That relaxed the cell's atoms again at its volume, to 0.003 eV/Å, and found its force constants by perturbation theory, at 500 eV and Γ. They were interpolated to 4×4×4 wavevectors, with the long-ranged forces of the Born charges. A mode's diffusivity sums its couplings to the others by the heat flux, and we gave that sum's delta function a Gaussian's standard deviation of 1.2 meV, which is four spacings of the lower half of the modes. The modes have Bose–Einstein statistics, and the structure is frozen at every temperature. Anharmonicity, the long free paths of sound waves, any electrons' heat and a film's interfaces are left out.", "known_error": "It usually reads low, and it failed its check on films. For about 55 bulk oxide glasses at room temperature, it gave a median 0.8 of the measured value, and 0.65 to 1.1 for eight in ten. About a quarter of those were measured as diffusivities, which we multiplied by our own heat capacities. For 19 oxide and nitride films the median was 0.8 too, but that range was 0.5 to 1.6, and it predicted the changes between one laboratory's films no better than assuming none. In–Zn and In–Ga–Zn oxides read 0.45 to 0.75, and no oxide of Hf or Zr could be checked. Other temperatures are nearly unchecked, and the cold values can be much lower still, as Si₃N₄'s was at 100 K.", "at_300_k_w_per_m_k": 0.743, "along_x_y_and_z_at_300_k_w_per_m_k": [0.698, 0.745, 0.786], "by_temperature_w_per_m_k": {"100 K": 0.414, "150 K": 0.548, "200 K": 0.637, "250 K": 0.699, "300 K": 0.743, "400 K": 0.798, "500 K": 0.829, "600 K": 0.848}}, "dielectric_response": {"method": "Perturbation theory in r²SCAN+rVV10 by our DFT code, on a shifted 2×2×2 mesh, with the ions' part from the harmonic modes at Γ. One soft mode can dominate that part in a cell.", "known_error": "These weren't themselves checked against measurements. In 356 oxide cells both constants were a median 2% above those of a method in VASP, whose static constant erred by about 25% against measured oxides. That one was 1.6 to 1.8 times too high for five of nine films with much La or Zr, and only 0.4 to 0.6 of the four highest measured constants, those of Nb₂O₅, SrTa₂O₆, LaLuO₃ and a bismuth borate.", "electronic_dielectric_constant": 3.84, "static_dielectric_constant": 13.9, "mean_born_charges_e": {"In": 3.39, "O": -1.98, "Si": 3.43, "Sn": 4.08}}, "run_times": ["r²SCAN+rVV10 relaxation, perturbation theory with a field and Allen–Feldman sums in our DFT code (99 atoms): 462 s on 16 vCPUs (AMD EPYC)."]}